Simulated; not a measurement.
{"formula": "KNa2ZnF6", "space_group": "P2_1/c", "property": "orbital make-up of the electronic states", "method": {"name": "r²SCAN, with Löwdin's projections of the states", "program": "our DFT code", "known_error": "In our tests on 61 crystals, our DFT code and VASP agreed within 0.05 eV on a centre and 1 point on a share nine times in ten, but another choice of orbitals often changes a share by 10 to 60% of itself, and typically moves a centre by 0.1 eV, or by 0.3 for an early metal's d and 0.7 for a metal's p."}, "notes": ["Our DFT code projects the states on free atoms' orbitals, made orthogonal by Löwdin's method, and our own script averages over energy, so counts and shares are approximate.", "A shell's centre is the mean energy of the middle 80% of its filled states, over all its element's atoms, and its marks are the means around their 10% and 90% points. Its count includes its share of the bonds, so a formally empty shell has one too.", "What a shell has below the lowest energy that is counted, as in the 2s bands of N, O and F, is left out, so its count can be short.", "In our tests against measurement (in arXiv:1505.05245 and arXiv:2007.11150), r²SCAN put the d states of Zn and Cd 1.6 to 3.2 eV too high.", "Energies are from the Fermi level, and states are counted down to −12 eV, or −17 for K 3p and Zn 3d. A shell may have gaps between its marks, so its centre is a mean and needn't be a level. Weight in a distant band can pull a mark far out, and the centre too.", "Densities of states are of both spins, and are converged to about 5%, except beside narrow peaks and in dips. Those at the Fermi level are averaged over about 0.1 eV, so beside a steep edge they take in its tail.", "The empty d shell of K isn't projected on, though those of Ca, Sr and Ba are. So the other atoms' figures take in part of that weight, and can read up to about a fifth higher than they would beside one of those three.", "The rest of the states lies in shells that aren't named, such as most elements' outer s, or in no orbital, as between the atoms. Most metals' empty p shells aren't projected on, so their neighbours' counts and shares take in part of that weight.", "The remaining notes are on the crystal's structure and ground state.", "Without a U, r²SCAN can turn an insulating oxide or halide with moments into a metal.", "r²SCAN can give a metal moments that are too large, or that the real one lacks, and can choose the wrong order."], "caution": "The crystal's structure or ground state is in some doubt; see the notes after the results.", "values": {"filled_shells": {"K 3p": {"electrons_per_atom": 6.0, "centre_eV": -10.15, "lower_mark_eV": -10.2, "upper_mark_eV": -10.1}, "Zn 3d": {"electrons_per_atom": 9.6, "centre_eV": -4.84, "lower_mark_eV": -5.7, "upper_mark_eV": -2.1}, "F 2p": {"electrons_per_atom": 5.7, "centre_eV": -1.81, "lower_mark_eV": -4.0, "upper_mark_eV": -0.7}}, "states_at_the_fermi_level_per_eV_per_atom": 0.47, "mean_states_per_eV_per_atom_in_ranges_from_the_fermi_level": {"−1.5 to 0 eV": 1.01, "−0.3 to 0 eV": 0.34, "0 to 0.3 eV": 0.33, "0 to 1.5 eV": 0.066}, "shares_at_the_fermi_level_percent": {"F 2p": 77, "Zn 3d": 22, "the rest": 2}, "states_at_the_fermi_level_per_eV_per_atom_of_its_element": {"Zn 3d": 1.03, "F 2p": 0.61}}, "structure": {"cell": {"a": 5.543, "b": 6.114, "c": 9.725, "beta": 122.67}, "sites": [["K", "2a", 0, 0, 0], ["Na", "4e", 0.2051, 0.0309, 0.7194], ["Zn", "2d", 0.5, 0, 0.5], ["F", "4e", 0.1963, 0.1471, 0.4848], ["F", "4e", 0.2094, 0.74, 0.8626], ["F", "4e", 0.4432, 0.1413, 0.3068]], "relaxed_in": "r²SCAN", "starting_structure": "a calculated one from the Alexandria database"}, "ground_state": {"method": "r²SCAN", "program": "our DFT code", "energy_above_hull_meV_per_atom": 44, "magnetic_order": "ferromagnetic", "kind_of_order_is_decided_in_this_method": false}, "notes_on_the_results": {"notes": ["Within 1.5 eV of the Fermi level the density of states, per eV and atom and averaged over about 0.1 eV, is highest (2.22) at −0.80 eV. It stays above half of that from −1.13 to −0.63 eV. Within 1.5 eV of the Fermi level it is lowest (0.000) at the upper end of that range.", "The remaining notes are on the crystal's structure and ground state.", "The magnetic order is undecided, since the lowest states are too close to rank with confidence."]}, "run_times": {"this_property": ["Our DFT code, r²SCAN single point with density of states (20 atoms, 210 k-points, 1,056-point k-mesh for the density of states, spin-polarised): 3.6 min on 16 vCPUs (Intel Xeon)."]}}